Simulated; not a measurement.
{"formula": "CsBiCdBr6", "space_group": "P312", "property": "refractive index and optical absorption", "method": {"name": "r²SCAN with spin–orbit coupling, by independent particles, with the shift that would give HSE06's gap without the coupling, and without excitons, local fields or phonons", "program": "dft", "known_error": "In our tests it missed 15 measured gaps of compounds of Tl, Pb or Bi by 0.4 eV on average, mostly too low, and eight refractive indices were 4% too high."}, "notes": ["Each transition is smeared by 0.1 eV, which limits how well an onset is placed.", "The remaining notes are on the crystal's structure and ground state.", "Without spin–orbit coupling, the gap in r²SCAN+rVV10 of a compound of Pb, Bi or Po can be far wider than the real one, as it is in PbTe and Bi₂Te₃.", "With spin–orbit coupling a gap in r²SCAN+rVV10 is usually too narrow, so it needn't be nearer the real one than the gap without."], "values": {"refractive_index_at_long_wavelengths": 1.95, "electronic_permittivity": 3.79, "refractive_index_at_589_nm": 2.06, "refractive_index_at_589_nm_by_polarisation": {"across c": 2.07, "along c": 2.03}, "birefringence_at_long_wavelengths": 0.03, "birefringence_at_589_nm": 0.045, "abbe_number": 10, "onset_of_direct_absorption_at_1_per_μm_eV": 3.29, "onset_above_band_gap_eV": 0.02, "onset_of_direct_absorption_at_10_per_μm_eV": 3.35, "direct_absorption_at_589_nm_per_μm": 0, "efficiency_of_an_ideal_solar_cell_0.5_μm_thick_by_direct_absorption_percent": 2.3}, "structure": {"cell": {"a": 7.261, "c": 7.94}, "sites": [["Cs", "1a", 0, 0, 0], ["Bi", "1d", "1/3", "2/3", 0.5], ["Cd", "1f", "2/3", "1/3", 0.5], ["Br", "6l", 0.3758, 0.0096, 0.7069]], "relaxed_in": "r²SCAN+rVV10", "starting_structure": "a calculated one from the Alexandria database"}, "ground_state": {"method": "r²SCAN+rVV10", "program": "dft", "energy_above_hull_meV_per_atom": 46, "magnetic_order": "none"}, "notes_on_the_results": {"notes": ["Every transition is moved up by 0.46 eV, which without the coupling would make the least direct gap 4.42 eV, as in HSE06. The coupling narrows r²SCAN's least direct gap by 1.13 eV, to 2.83 eV, which the shift makes 3.29 eV. It narrows r²SCAN's band gap by 1.13 eV, and the same change turns the 4.40 eV in HSE06 into 3.27 eV.", "Up to 10 eV, the mean ε₂, smoothed by 0.1 eV, has 5 peaks, of which the lowest in energy and the most prominent are 3.9 at 3.5 eV, 2.9 at 4.6 eV, 4.7 at 5.4 eV and 4.9 at 6.3 eV.", "Without the coupling, by the same functional and shift, absorption would reach 1 per μm at 4.42 eV, which is 0.02 eV above its band gap of 4.40 eV; the index at 589 nm would be 1.98; the Abbe number would be 16.7; a film's efficiency would be 0.0%."]}, "run_times": {"this_property": ["r²SCAN single point, 2 runs (9 atoms): 12 s (48 k-points) and 28 s (5×5×5 k-mesh) on 4 vCPUs (Intel Xeon).", "r²SCAN single point with band energies, 3 runs (9 atoms, 48 k-points): from 16 s (bands at 7 k-points) to 38 s (bands at 35 k-points) on 4 vCPUs (Intel Xeon), summing to 83 s.", "HSE06 single point with band energies (9 atoms, 3×3×3 k-mesh, bands at 5 k-points): 17 s on 16 vCPUs (AMD EPYC).", "r²SCAN+SOC single point with band energies (9 atoms, 48 k-points, with a search for the band edges over many further k-points): 7 s on 16 vCPUs (AMD EPYC).", "r²SCAN+SOC single point with independent-particle optics (9 atoms, 4×4×4 k-mesh, 16×16×16 k-mesh for the optics, 208 bands): 6.8 min on 16 vCPUs (AMD EPYC).", "r²SCAN single point with independent-particle optics (9 atoms, 4×4×4 k-mesh, 16×16×16 k-mesh for the optics, 104 bands): 3.6 min on 16 vCPUs (Intel Xeon).", "r²SCAN single point with independent-particle optics (9 atoms, 4×4×4 k-mesh, 104 bands, k·p interpolation between the k-points): 80 s on 4 vCPUs (Intel Xeon).", "Together these used 3.1 vCPU-hours."]}}